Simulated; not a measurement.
{"formula": "RbK3Ag2Sb2", "space_group": "Pm", "property": "spin–orbit splittings at the band edges", "method": {"name": "r²SCAN with spin–orbit coupling", "program": "dft", "known_error": "In our tests on 11 semiconductors with no atom heavier than tellurium, r²SCAN's split-off energies were typically 5% under the measured ones (in Carrier and Wei, arXiv:cond-mat/0403409), while its gaps are usually too narrow, and its spin splittings have had only one test against measurement (Sakano et al., arXiv:1205.3005)."}, "notes": ["The bands, and so the gap, were made self-consistent with spin–orbit coupling, with no atom moved.", "Coordinates of k are in the reciprocal axes of the conventional cell.", "The remaining notes are on the crystal's structure and ground state.", "The gap in r²SCAN+rVV10 is typically 20 to 30% too narrow, by our tests."], "values": {"r²SCAN_gap_without_the_coupling_eV": 1.42, "r²SCAN_gap_with_the_coupling_eV": 1.4, "valence_top_at": "zone-boundary point k = (0.5, 0, −0.5)", "conduction_bottom_at": "Γ", "valence_spin_splitting_meV": 0, "valence_spin_splitting_coefficient_α_eV_Å": "under 0.05", "conduction_spin_splitting_meV": 0, "conduction_spin_splitting_coefficient_α_eV_Å": 0.06}, "structure": {"cell": {"a": 6.56, "b": 6.246, "c": 6.87, "beta": 103.38}, "sites": [["Rb", "1a", 0, 0, 0], ["K", "1a", 0.3507, 0, 0.6641], ["K", "1b", 0.0692, 0.5, 0.3552], ["K", "1b", 0.7209, 0.5, 0.6909], ["Ag", "2c", 0.5384, 0.2504, 0.1785], ["Sb", "1a", 0.7931, 0, 0.4493], ["Sb", "1b", 0.2802, 0.5, 0.9099]], "relaxed_in": "r²SCAN+rVV10", "starting_structure": "a calculated one from the Open Quantum Materials Database"}, "ground_state": {"method": "r²SCAN+rVV10", "program": "dft", "energy_above_hull_meV_per_atom": 3, "magnetic_order": "none"}, "notes_on_the_results": {"notes": ["Without the coupling, the valence edge at the zone-boundary point k = (0.5, 0, −0.5) has three levels within 535 meV. With it, the second pair of levels there lies 408 meV lower than the first, and the third 669 meV lower. The closest fit to one threefold level has a split-off energy of 316 meV. That doesn't count as a value, since levels so far apart may be unrelated, and fit by chance.", "Without the coupling, the conduction edge isn't a threefold level that lies clear of the other bands, so it gets no split-off energy.", "Spins at the valence edge: the band's two branches lie within 1 meV of each other. Near the zone-boundary point k = (0.5, 0, −0.5) they have no splitting that is linear in k, or one with a coefficient under 0.05 eV Å. The fit gives about 0.031, which is too small to be resolved here.", "Spins at the conduction edge: the band's two branches lie within 1 meV of each other. Near Γ they part by 2αk, with a linear coefficient α of 0.06 eV Å along [0 1 0], under 0.05 roughly along [1 0 3], and next to nothing at right angles to both. The spins mix Rashba's pattern with Dresselhaus's. Their component along any one axis makes up at most 71% of their squared length, with each direction of k weighted by its splitting squared. Rashba's pattern makes up 82% of the spins' squared length, with the same weights."]}, "run_times": {"this_property": ["r²SCAN single point, 2 runs (8 atoms): 12 s (36 k-points) and 42 s (150 k-points) on 4 vCPUs (Intel Xeon).", "r²SCAN single point with band energies (8 atoms, 36 k-points, bands at 100 k-points): 14 s on 16 vCPUs (Intel Xeon).", "r²SCAN single point with band energies (8 atoms, 36 k-points, bands at 16 k-points): 13 s on 4 vCPUs (Intel Xeon).", "r²SCAN+SOC single point with band energies (8 atoms, 36 k-points, with a search for the band edges over many further k-points): 56 s on 16 vCPUs (Intel Xeon).", "Together these used 23 vCPU-minutes."]}}